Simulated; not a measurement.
{"formula": "Ca3RuC4", "space_group": "C2/m", "property": "Mössbauer parameters", "of": {"nucleus": "99Ru"}, "method": {"name": "r²SCAN", "program": "dft", "known_error": "In our tests its isomer shifts missed 11 measured ones by 0.06 mm/s on average, of a range of 1.9."}, "notes": ["The parameters are for atoms at rest. Velocities are for the γ ray of 89.4 keV. The coupling is eQVzz, for the excited level's tabulated quadrupole moment Q of +231 mb (Stone, IAEA, INDC(NDS)-0833, 2021).", "The isomer shift is against Ru metal, from the density at the nucleus by a straight line that is fitted to the measured shifts of 11 sites. Four of those are complex ions, which we calculated in salts of our own choice. We haven't compared this nucleus's calculated couplings with measured ones."], "caution": "The crystal's structure or ground state is in some doubt; see the notes after the results.", "values": {"sites": {"Ru": {"isomer_shift_mm_per_s": -0.11, "quadrupole_coupling_mm_per_s": -2.0, "Vzz_1e21_V_per_m2": -25.9, "asymmetry": 0.38, "Vzz_axis": "towards a neighbouring C"}}}, "structure": {"cell": {"a": 15.507, "b": 3.565, "c": 4.746, "beta": 104.17}, "sites": [["Ca", "2a", 0, 0, 0], ["Ca", "4i", 0.1685, 0, 0.7143], ["Ru", "2d", 0, 0.5, 0.5], ["C", "4i", 0.338, 0, 0.8326], ["C", "4i", 0.3968, 0, 0.6825]], "relaxed_in": "r²SCAN", "starting_structure": "a calculated one from the Open Quantum Materials Database"}, "ground_state": {"method": "r²SCAN", "program": "dft", "energy_above_hull_meV_per_atom": 65, "magnetic_order": "none"}, "notes_on_the_results": {"notes": ["By Löwdin's projections, Ru's d orbitals hold 7.47 electrons, and dxy + dx²−y² − (dxz + dyz)/2 − dz² is +0.57, with z along the axis of Vzz. These counts move charge from anions to cations, so they compare only between sites with like neighbours, and to about 0.03 electron. A positive imbalance makes Vzz more positive, but uneven p orbitals, which aren't counted, often outweigh it.", "The remaining notes are on the crystal's structure and ground state.", "The ground state's bands, in r²SCAN, touch or overlap only slightly, and that functional can close a real gap."]}, "run_times": {"this_property": ["r²SCAN single point with electric field gradients, 2 runs (8 atoms): 12 s (1,568 k-points) and 27 s (3,240 k-points) on 16 vCPUs (AMD EPYC).", "r²SCAN single point (8 atoms, 825 k-points): 8 s on 16 vCPUs (AMD EPYC).", "Together these used 13 vCPU-minutes."]}}